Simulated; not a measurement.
{"formula": "Y2CuO4", "space_group": "Cmce", "property": "shifts of the vibrations at Γ with pressure", "method": {"name": "harmonic modes at Γ, from force constants by displacements in r²SCAN, in cells with 2% less and more volume, with the shape and atoms relaxed, in the same magnetic order", "program": "The DFT code, with our own scripts for the modes and their slopes", "known_error": "We haven't tested a magnet's slopes against measurement, but in 14 insulators without moments, half of 62 measured slopes, all under 10 cm⁻¹ per GPa, were met within 0.4."}, "notes": ["A Grüneisen parameter is −d ln ν/d ln V, and a slope is that times the frequency over the bulk modulus, both at zero pressure and 0 K.", "In our tests, two codes' Grüneisen parameters differed by up to 0.15 for lines above 170 cm⁻¹, and mostly by up to 0.4 for those from 90 to 150, and none under 90 was compared. For a line near 90 cm⁻¹ that pressure softens fast, they were −5.9 and −4.4.", "Polar modes are taken at their transverse frequencies.", "Wavevectors q are in the reciprocal axes of the conventional cell.", "The remaining notes are on the crystal's structure and ground state.", "r²SCAN can choose the wrong magnetic order, or give one to a crystal that really has none."], "caution": "Some of these results are doubtful; see the notes after them.", "values": {"highest_mode_slope_cm-1_per_GPa": 3.8, "highest_mode_gruneisen_parameter": 0.85, "least_gruneisen_parameter_of_modes_from_50_cm-1": -2.33, "modes": [{"frequency_cm-1": 100, "symmetry": "B1u", "allowed_in": "infrared", "gruneisen_parameter": 2.0, "slope_cm-1_per_GPa": 1.4, "kinetic_energy_and_motion": "Y 43%, Cu 30%, O 27%"}, {"frequency_cm-1": 118, "symmetry": "B2u", "allowed_in": "infrared", "gruneisen_parameter": 1.9, "slope_cm-1_per_GPa": 1.6, "kinetic_energy_and_motion": "Cu 43%, O 29%, Y 27%"}, {"frequency_cm-1": 122, "symmetry": "B1g", "allowed_in": "Raman", "gruneisen_parameter": 0.1, "slope_cm-1_per_GPa": 0.1, "kinetic_energy_and_motion": "Y 77%, O 23%"}, {"frequency_cm-1": 154, "symmetry": "B3u", "allowed_in": "infrared", "gruneisen_parameter": 0.2, "slope_cm-1_per_GPa": 0.2, "kinetic_energy_and_motion": "Cu 75%, Y 23%"}, {"frequency_cm-1": 161, "symmetry": "Au", "allowed_in": "neither Raman nor infrared", "gruneisen_parameter": 0.8, "slope_cm-1_per_GPa": 1.0, "kinetic_energy_and_motion": "Y 88%"}, {"frequency_cm-1": 163, "symmetry": "B1u", "allowed_in": "infrared", "gruneisen_parameter": 1.0, "slope_cm-1_per_GPa": 1.2, "kinetic_energy_and_motion": "Y 61%, Cu 31%"}, {"frequency_cm-1": 164, "symmetry": "B2g", "allowed_in": "Raman", "gruneisen_parameter": 0.6, "slope_cm-1_per_GPa": 0.7, "kinetic_energy_and_motion": "Y 96%"}, {"frequency_cm-1": 174, "symmetry": "B1g", "allowed_in": "Raman", "gruneisen_parameter": 0.92, "slope_cm-1_per_GPa": 1.1, "kinetic_energy_and_motion": "Y 99%"}, {"frequency_cm-1": 176, "symmetry": "Au", "allowed_in": "neither Raman nor infrared", "gruneisen_parameter": -0.17, "slope_cm-1_per_GPa": -0.2, "kinetic_energy_and_motion": "Cu 96%"}, {"frequency_cm-1": 203, "symmetry": "B3g", "allowed_in": "Raman", "gruneisen_parameter": 1.35, "slope_cm-1_per_GPa": 1.9, "kinetic_energy_and_motion": "Y 98%"}, {"frequency_cm-1": 211, "symmetry": "Ag", "allowed_in": "Raman", "gruneisen_parameter": -2.33, "slope_cm-1_per_GPa": -3.5, "kinetic_energy_and_motion": "O 77%, Y 23%"}, {"frequency_cm-1": 229, "symmetry": "B2u", "allowed_in": "infrared", "gruneisen_parameter": 1.53, "slope_cm-1_per_GPa": 2.5, "kinetic_energy_and_motion": "Cu 50%, Y 46%"}, {"frequency_cm-1": 251, "symmetry": "B2g", "allowed_in": "Raman", "gruneisen_parameter": 1.21, "slope_cm-1_per_GPa": 2.1, "kinetic_energy_and_motion": "Y 86%"}, {"frequency_cm-1": 269, "symmetry": "B1g", "allowed_in": "Raman", "gruneisen_parameter": 1.2, "slope_cm-1_per_GPa": 2.3, "kinetic_energy_and_motion": "O 78%, Y 22%"}, {"frequency_cm-1": 287, "symmetry": "B1u", "allowed_in": "infrared", "gruneisen_parameter": 1.98, "slope_cm-1_per_GPa": 4.0, "kinetic_energy_and_motion": "Cu 81%, Y 17%"}, {"frequency_cm-1": 296, "symmetry": "B3u", "allowed_in": "infrared", "gruneisen_parameter": 1.3, "slope_cm-1_per_GPa": 2.7, "kinetic_energy_and_motion": "O 89%"}, {"frequency_cm-1": 298, "symmetry": "Ag", "allowed_in": "Raman", "gruneisen_parameter": 1.06, "slope_cm-1_per_GPa": 2.2, "kinetic_energy_and_motion": "O 57%, Y 43%"}, {"frequency_cm-1": 311, "symmetry": "B2u", "allowed_in": "infrared", "gruneisen_parameter": 1.52, "slope_cm-1_per_GPa": 3.4, "kinetic_energy_and_motion": "Cu 58%, Y 39%"}, {"frequency_cm-1": 329, "symmetry": "B1u", "allowed_in": "infrared", "gruneisen_parameter": 1.5, "slope_cm-1_per_GPa": 3.5, "kinetic_energy_and_motion": "O 79%"}, {"frequency_cm-1": 329, "symmetry": "B2g", "allowed_in": "Raman", "gruneisen_parameter": 0.76, "slope_cm-1_per_GPa": 1.8, "kinetic_energy_and_motion": "O 83%, Y 17%"}, {"frequency_cm-1": 335, "symmetry": "Au", "allowed_in": "neither Raman nor infrared", "gruneisen_parameter": 0.94, "slope_cm-1_per_GPa": 2.2, "kinetic_energy_and_motion": "O 93%"}, {"frequency_cm-1": 341, "symmetry": "B2u", "allowed_in": "infrared", "gruneisen_parameter": 1.05, "slope_cm-1_per_GPa": 2.5, "kinetic_energy_and_motion": "O 73%"}, {"frequency_cm-1": 345, "symmetry": "B3g", "allowed_in": "Raman", "gruneisen_parameter": 1.5, "slope_cm-1_per_GPa": 3.7, "kinetic_energy_and_motion": "O 99%"}, {"frequency_cm-1": 347, "symmetry": "Ag", "allowed_in": "Raman", "gruneisen_parameter": 1.12, "slope_cm-1_per_GPa": 2.7, "kinetic_energy_and_motion": "O 67%, Y 33%"}, {"frequency_cm-1": 348, "symmetry": "B3u", "allowed_in": "infrared", "gruneisen_parameter": 0.98, "slope_cm-1_per_GPa": 2.4, "kinetic_energy_and_motion": "O 92%"}, {"frequency_cm-1": 358, "symmetry": "B1u", "allowed_in": "infrared", "gruneisen_parameter": 1.31, "slope_cm-1_per_GPa": 3.3, "kinetic_energy_and_motion": "O 88%"}, {"frequency_cm-1": 373, "symmetry": "Ag", "allowed_in": "Raman", "gruneisen_parameter": 3.66, "slope_cm-1_per_GPa": 9.7, "kinetic_energy_and_motion": "O 99%; stretches Cu–O"}, {"frequency_cm-1": 381, "symmetry": "B2u", "allowed_in": "infrared", "gruneisen_parameter": 1.4, "slope_cm-1_per_GPa": 3.8, "kinetic_energy_and_motion": "O 79%, Y 16%"}, {"frequency_cm-1": 387, "symmetry": "B1u", "allowed_in": "infrared", "gruneisen_parameter": 1.35, "slope_cm-1_per_GPa": 3.7, "kinetic_energy_and_motion": "O 85%"}, {"frequency_cm-1": 393, "symmetry": "B1g", "allowed_in": "Raman", "gruneisen_parameter": 1.38, "slope_cm-1_per_GPa": 3.8, "kinetic_energy_and_motion": "O 99%"}, {"frequency_cm-1": 440, "symmetry": "B3g", "allowed_in": "Raman", "gruneisen_parameter": 0.59, "slope_cm-1_per_GPa": 1.8, "kinetic_energy_and_motion": "O 100%"}, {"frequency_cm-1": 530, "symmetry": "B3u", "allowed_in": "infrared", "gruneisen_parameter": 0.85, "slope_cm-1_per_GPa": 3.2, "kinetic_energy_and_motion": "O 96%"}, {"frequency_cm-1": 533, "symmetry": "B1u", "allowed_in": "infrared", "gruneisen_parameter": 2.46, "slope_cm-1_per_GPa": 9.2, "kinetic_energy_and_motion": "O 90%; stretches Cu–O"}, {"frequency_cm-1": 534, "symmetry": "B2u", "allowed_in": "infrared", "gruneisen_parameter": 2.45, "slope_cm-1_per_GPa": 9.2, "kinetic_energy_and_motion": "O 90%; stretches Cu–O"}, {"frequency_cm-1": 536, "symmetry": "B3g", "allowed_in": "Raman", "gruneisen_parameter": 2.26, "slope_cm-1_per_GPa": 8.5, "kinetic_energy_and_motion": "O 100%; stretches Cu–O"}, {"frequency_cm-1": 541, "symmetry": "B2g", "allowed_in": "Raman", "gruneisen_parameter": 0.99, "slope_cm-1_per_GPa": 3.8, "kinetic_energy_and_motion": "O 99%"}, {"frequency_cm-1": 541, "symmetry": "B1g", "allowed_in": "Raman", "gruneisen_parameter": 1.0, "slope_cm-1_per_GPa": 3.8, "kinetic_energy_and_motion": "O 99%"}, {"frequency_cm-1": 613, "symmetry": "Au", "allowed_in": "neither Raman nor infrared", "gruneisen_parameter": 0.84, "slope_cm-1_per_GPa": 3.6, "kinetic_energy_and_motion": "O 99%"}, {"frequency_cm-1": 622, "symmetry": "B3g", "allowed_in": "Raman", "gruneisen_parameter": 0.85, "slope_cm-1_per_GPa": 3.8, "kinetic_energy_and_motion": "O 99%"}], "bulk_modulus_GPa": 142, "percent_change_of_axes_for_1_percent_of_volume": {"a": 0.46, "b": 0.27, "c": 0.27}}, "structure": {"cell": {"a": 11.765, "b": 5.454, "c": 5.451}, "sites": [["Y", "8d", 0.3467, 0, 0], ["Cu", "4a", 0, 0, 0], ["O", "8e", 0.25, 0.2416, 0.25], ["O", "8f", 0, 0.2058, 0.7064]], "relaxed_in": "r²SCAN", "starting_structure": "a calculated one from the Materials Project"}, "ground_state": {"method": "r²SCAN", "program": "dft", "energy_above_hull_meV_per_atom": 19, "magnetic_order": "antiferromagnetic"}, "notes_on_the_results": {"notes": ["Its harmonic spectrum, by frozen waves, has a mode of 25i cm⁻¹ at the zone-boundary point q = (1, 0, 0), so the crystal may distort at 0 K, and all of this is for the undistorted structure.", "The remaining notes are on the crystal's structure and ground state.", "An estimate puts this formula's other structure higher. It rests on a stored DFT result in the DFT code's r²SCAN+rVV10, shifted by a fit to the scale of the DFT code's r²SCAN. Only the shift depends on a structure that a learned potential relaxed.", "Without a U, the gap in r²SCAN of a compound with moments on an open d shell can be several times too narrow."]}, "run_times": {"this_property": ["r²SCAN relaxation in a fixed cell, 6 runs (14 atoms, 200 k-points, spin-polarised): from 16 s (1 step) to 27 s (4 steps) on 16 vCPUs (AMD EPYC), summing to 2.2 min.", "r²SCAN finite-difference Γ-point phonons with their ground state, 3 runs (14 atoms, 128 k-points, spin-polarised): 3.6 to 3.8 min each on 16 vCPUs (AMD EPYC), summing to 11 min.", "Together these used 3.5 vCPU-hours."]}}